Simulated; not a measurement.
{"material": "amorphous Ga₀.₆Er₀.₄O₁.₀₉N₀.₂₇ on 4H-SiC", "family": "amorphous insulators on GaN and silicon carbide", "design": {"channel": "4H-SiC", "host": "Ga", "guest": "Er", "share": 0.4, "nitrogen": 0.2}, "what": "one periodic stack of amorphous Ga₀.₆Er₀.₄O₁.₀₉N₀.₂₇ and 4H-SiC(0001), with two interfaces", "formula": "Er18Ga27C120H24N15O57Si120", "method": "Quenched from the melt with the learned potential PET-MAD, and partly relaxed in r²SCAN (our DFT code) with the channel's inner planes held. The barriers use this stack's line-up, HSE06 edges for the channel, and dielectric-dependent PBE0 edges for the vibrating glass. The channel is two mirrored halves, whose backs are capped with hydrogen and face each other across a gap.", "check_against_measurements": {"summary": "Barriers for holes were compared with 18 photoemission values from three groups, mostly of simple oxides on GaN. A change of insulator within one group's values was 0.63 eV off, against 1.03 eV for predicting no change, but among the metal oxides alone it was hardly better than predicting no change. Barriers for electrons failed the same check (1.6 eV off, no better than no change), and oxynitrides, the interface's own dipole and the other properties are unchecked.", "properties": {"barrier for holes": {"bar": "missed, with an error in a change of 0.63 eV, where 0.5 was allowed and predicting no change gives 1.03", "least_change_taken_as_resolved": "0.65 eV"}}, "failed": {"barrier for electrons": "an error in a change of 1.63 eV, against a bar of 0.50 and 1.60 for predicting no change"}}, "known_limit": "Against 12 measured cases on GaN and SiC, ten of this method's conduction edges were within about 0.8 eV, as often high as low. MgO's was about 3 eV too low, and that of an oxide of Al and Ti 1.5 eV too high. So a change in the barrier for electrons between insulators was no better than predicting none. Where our DFT code holds a lanthanide's 4f shell in the core, it uses pslibrary's PAW files with an added f projector. That projector was set by agreement with VASP, so a repeat in VASP isn't wholly independent.", "caveats": ["The learned potential treated Er as Y. DFT has Er with its 4f shell in the core, so the edges leave out any 4f levels.", "By our own rule, a cell is partly crystallised if its cations' strongest Bragg peak is over half a perfect crystal's. Glassy ones have 0.15 to 0.4 of it, and some lie between.", "The hybrid's gaps of these glasses can miss those of real films by about 2 eV either way. Silica's is 9.9 eV against a measured 8.9 (Afanas'ev and Stesmans, 2000), and MgO's barriers on GaN are 2.3 eV for holes and 0.1 for electrons, against a measured 1.2 and 2.8 (Supardan and colleagues, 2019)."], "quench_ps": 13.8, "partly_crystallised": false, "strongest_bragg_peak_of_the_cations": 0.269, "barriers_ev": {"electrons": -0.822, "holes": 1.956}, "r2scan_gap_at_one_k_point_ev": 1.638, "largest_force_left_ev_angstrom": 0.085, "structure_from_learned_potential": {"lattice_angstrom": [[9.228, 5.328, 0.0], [-9.228, 5.328, 0.0], [0.0, 0.0, 46.864]], "sites_fractional": [["Si", 0.9977, 0.5022, 0.5871], ["Si", 0.1686, 0.8349, 0.5862], ["Si", 0.0008, 0.9989, 0.5833], ["Si", 0.1665, 0.3333, 0.5838], ["Si", 0.3332, 0.6622, 0.5864], ["Si", 0.3337, 0.1688, 0.5846], ["Si", 0.5003, 0.4991, 0.5842], ["Si", 0.6671, 0.8387, 0.5847], ["Si", 0.4968, 0.9963, 0.5821], ["Si", 0.6655, 0.3284, 0.5863], ["Si", 0.83, 0.6645, 0.5864], ["Si", 0.8341, 0.1682, 0.583], ["C", 0.1673, 0.6664, 0.573], ["C", 0.3314, 0.0003, 0.5709], ["C", 0.1675, 0.1681, 0.5706], ["C", 0.3334, 0.4985, 0.5714], ["C", 0.4977, 0.8296, 0.5712], ["C", 0.502, 0.3337, 0.5717], ["C", 0.6668, 0.6693, 0.5722], ["C", 0.833, 0.0011, 0.5705], ["C", 0.6657, 0.1648, 0.5709], ["C", 0.8307, 0.4985, 0.5726], ["C", 0.999, 0.829, 0.5719], ["C", 0.0005, 0.3369, 0.5717], ["Si", 0.1665, 0.6666, 0.532], ["Si", 0.3322, 0.9997, 0.5309], ["Si", 0.1671, 0.1671, 0.5307], ["Si", 0.3332, 0.4998, 0.531], ["Si", 0.4992, 0.832, 0.5309], ["Si", 0.5006, 0.3335, 0.5313], ["Si", 0.6672, 0.6673, 0.5314], ["Si", 0.8329, 0.9999, 0.5306], ["Si", 0.6666, 0.1668, 0.5307], ["Si", 0.833, 0.5, 0.5318], ["Si", 0.9997, 0.8318, 0.5315], ["Si", 0.0002, 0.3345, 0.5311], ["C", 0.1667, 0.5, 0.5177], ["C", 0.3333, 0.8333, 0.5177], ["C", 0.1667, 1.0, 0.5177], ["C", 0.3333, 0.3333, 0.5177], ["C", 0.5, 0.6667, 0.5177], ["C", 0.5, 0.1667, 0.5177], ["C", 0.6667, 0.5, 0.5177], ["C", 0.8333, 0.8333, 0.5177], ["C", 0.6667, 1.0, 0.5177], ["C", 0.8333, 0.3333, 0.5177], ["C", 0.0, 0.6667, 0.5177], ["C", 0.0, 0.1667, 0.5177], ["Si", 0.1667, 0.5, 0.4773], ["Si", 0.3333, 0.8333, 0.4773], ["Si", 0.1667, 1.0, 0.4773], ["Si", 0.3333, 0.3333, 0.4773], ["Si", 0.5, 0.6667, 0.4773], ["Si", 0.5, 0.1667, 0.4773], ["Si", 0.6667, 0.5, 0.4773], ["Si", 0.8333, 0.8333, 0.4773], ["Si", 0.6667, 1.0, 0.4773], ["Si", 0.8333, 0.3333, 0.4773], ["Si", 0.0, 0.6667, 0.4773], ["Si", 0.0, 0.1667, 0.4773], ["C", 0.1667, 0.6667, 0.4639], ["C", 0.3333, 0.0, 0.4639], ["C", 0.1667, 0.1667, 0.4639], ["C", 0.3333, 0.5, 0.4639], ["C", 0.5, 0.8333, 0.4639], ["C", 0.5, 0.3333, 0.4639], ["C", 0.6667, 0.6667, 0.4639], ["C", 0.8333, 0.0, 0.4639], ["C", 0.6667, 0.1667, 0.4639], ["C", 0.8333, 0.5, 0.4639], ["C", 0.0, 0.8333, 0.4639], ["C", 0.0, 0.3333, 0.4639], ["Si", 0.1667, 0.6667, 0.4236], ["Si", 0.3333, 0.0, 0.4236], ["Si", 0.1667, 0.1667, 0.4236], ["Si", 0.3333, 0.5, 0.4236], ["Si", 0.5, 0.8333, 0.4236], ["Si", 0.5, 0.3333, 0.4236], ["Si", 0.6667, 0.6667, 0.4236], ["Si", 0.8333, 0.0, 0.4236], ["Si", 0.6667, 0.1667, 0.4236], ["Si", 0.8333, 0.5, 0.4236], ["Si", 0.0, 0.8333, 0.4236], ["Si", 0.0, 0.3333, 0.4236], ["C", 1.0, 0.5, 0.4103], ["C", 0.1667, 0.8333, 0.4103], ["C", 0.0, 0.0, 0.4103], ["C", 0.1667, 0.3333, 0.4103], ["C", 0.3333, 0.6667, 0.4103], ["C", 0.3333, 0.1667, 0.4103], ["C", 0.5, 0.5, 0.4103], ["C", 0.6667, 0.8333, 0.4103], ["C", 0.5, 1.0, 0.4103], ["C", 0.6667, 0.3333, 0.4103], ["C", 0.8333, 0.6667, 0.4103], ["C", 0.8333, 0.1667, 0.4103], ["Si", 1.0, 0.5, 0.3699], ["Si", 0.1667, 0.8333, 0.3699], ["Si", 0.0, 0.0, 0.3699], ["Si", 0.1667, 0.3333, 0.3699], ["Si", 0.3333, 0.6667, 0.3699], ["Si", 0.3333, 0.1667, 0.3699], ["Si", 0.5, 0.5, 0.3699], ["Si", 0.6667, 0.8333, 0.3699], ["Si", 0.5, 1.0, 0.3699], ["Si", 0.6667, 0.3333, 0.3699], ["Si", 0.8333, 0.6667, 0.3699], ["Si", 0.8333, 0.1667, 0.3699], ["C", 0.1667, 0.6667, 0.3564], ["C", 0.3333, 0.0, 0.3564], ["C", 0.1667, 0.1667, 0.3564], ["C", 0.3333, 0.5, 0.3564], ["C", 0.5, 0.8333, 0.3564], ["C", 0.5, 0.3333, 0.3564], ["C", 0.6667, 0.6667, 0.3564], ["C", 0.8333, 0.0, 0.3564], ["C", 0.6667, 0.1667, 0.3564], ["C", 0.8333, 0.5, 0.3564], ["C", 0.0, 0.8333, 0.3564], ["C", 0.0, 0.3333, 0.3564], ["H", 0.1667, 0.6667, 0.3336], ["H", 0.3333, 0.0, 0.3336], ["H", 0.1667, 0.1667, 0.3336], ["H", 0.3333, 0.5, 0.3336], ["H", 0.5, 0.8333, 0.3336], ["H", 0.5, 0.3333, 0.3336], ["H", 0.6667, 0.6667, 0.3336], ["H", 0.8333, 0.0, 0.3336], ["H", 0.6667, 0.1667, 0.3336], ["H", 0.8333, 0.5, 0.3336], ["H", 0.0, 0.8333, 0.3336], ["H", 0.0, 0.3333, 0.3336], ["Si", 0.0035, 0.508, 0.9996], ["Si", 0.1668, 0.8396, 0.0007], ["Si", 0.9967, 0.0033, 0.0001], ["Si", 0.1673, 0.3374, 0.9988], ["Si", 0.3329, 0.6712, 0.9988], ["Si", 0.3288, 0.1685, 0.999], ["Si", 0.5014, 0.5041, 0.9998], ["Si", 0.6657, 0.8367, 0.0001], ["Si", 0.5017, 0.0068, 0.9997], ["Si", 0.6695, 0.341, 0.0007], ["Si", 0.8365, 0.6734, 0.9989], ["Si", 0.8357, 0.1735, 0.9994], ["C", 0.1684, 0.6722, 0.0132], ["C", 0.3352, 0.0045, 0.0133], ["C", 0.165, 0.1702, 0.0132], ["C", 0.3346, 0.5045, 0.0126], ["C", 0.4998, 0.8383, 0.0128], ["C", 0.4991, 0.3364, 0.013], ["C", 0.6681, 0.6711, 0.013], ["C", 0.8305, 0.0034, 0.0133], ["C", 0.6675, 0.1717, 0.0133], ["C", 0.8364, 0.5063, 0.0131], ["C", 0.0003, 0.8379, 0.0137], ["C", 0.0013, 0.3394, 0.013], ["Si", 0.1671, 0.6673, 0.0535], ["Si", 0.3339, 0.0008, 0.0536], ["Si", 0.1665, 0.1675, 0.0533], ["Si", 0.3335, 0.5006, 0.0532], ["Si", 0.4998, 0.8343, 0.0534], ["Si", 0.4994, 0.3337, 0.0534], ["Si", 0.6671, 0.6676, 0.0535], ["Si", 0.8327, 0.0005, 0.0536], ["Si", 0.6667, 0.1673, 0.0536], ["Si", 0.8341, 0.5011, 0.0535], ["Si", 0.9999, 0.834, 0.0537], ["Si", 0.0002, 0.3343, 0.0533], ["C", 0.1667, 0.5, 0.067], ["C", 0.3333, 0.8333, 0.067], ["C", 0.1667, 1.0, 0.067], ["C", 0.3333, 0.3333, 0.067], ["C", 0.5, 0.6667, 0.067], ["C", 0.5, 0.1667, 0.067], ["C", 0.6667, 0.5, 0.067], ["C", 0.8333, 0.8333, 0.067], ["C", 0.6667, 1.0, 0.067], ["C", 0.8333, 0.3333, 0.067], ["C", 0.0, 0.6667, 0.067], ["C", 0.0, 0.1667, 0.067], ["Si", 0.1667, 0.5, 0.1075], ["Si", 0.3333, 0.8333, 0.1075], ["Si", 0.1667, 1.0, 0.1075], ["Si", 0.3333, 0.3333, 0.1075], ["Si", 0.5, 0.6667, 0.1075], ["Si", 0.5, 0.1667, 0.1075], ["Si", 0.6667, 0.5, 0.1075], ["Si", 0.8333, 0.8333, 0.1075], ["Si", 0.6667, 1.0, 0.1075], ["Si", 0.8333, 0.3333, 0.1075], ["Si", 0.0, 0.6667, 0.1075], ["Si", 0.0, 0.1667, 0.1075], ["C", 0.1667, 0.6667, 0.1209], ["C", 0.3333, 0.0, 0.1209], ["C", 0.1667, 0.1667, 0.1209], ["C", 0.3333, 0.5, 0.1209], ["C", 0.5, 0.8333, 0.1209], ["C", 0.5, 0.3333, 0.1209], ["C", 0.6667, 0.6667, 0.1209], ["C", 0.8333, 0.0, 0.1209], ["C", 0.6667, 0.1667, 0.1209], ["C", 0.8333, 0.5, 0.1209], ["C", 0.0, 0.8333, 0.1209], ["C", 0.0, 0.3333, 0.1209], ["Si", 0.1667, 0.6667, 0.1612], ["Si", 0.3333, 0.0, 0.1612], ["Si", 0.1667, 0.1667, 0.1612], ["Si", 0.3333, 0.5, 0.1612], ["Si", 0.5, 0.8333, 0.1612], ["Si", 0.5, 0.3333, 0.1612], ["Si", 0.6667, 0.6667, 0.1612], ["Si", 0.8333, 0.0, 0.1612], ["Si", 0.6667, 0.1667, 0.1612], ["Si", 0.8333, 0.5, 0.1612], ["Si", 0.0, 0.8333, 0.1612], ["Si", 0.0, 0.3333, 0.1612], ["C", 1.0, 0.5, 0.1745], ["C", 0.1667, 0.8333, 0.1745], ["C", 0.0, 0.0, 0.1745], ["C", 0.1667, 0.3333, 0.1745], ["C", 0.3333, 0.6667, 0.1745], ["C", 0.3333, 0.1667, 0.1745], ["C", 0.5, 0.5, 0.1745], ["C", 0.6667, 0.8333, 0.1745], ["C", 0.5, 1.0, 0.1745], ["C", 0.6667, 0.3333, 0.1745], ["C", 0.8333, 0.6667, 0.1745], ["C", 0.8333, 0.1667, 0.1745], ["Si", 1.0, 0.5, 0.2149], ["Si", 0.1667, 0.8333, 0.2149], ["Si", 0.0, 0.0, 0.2149], ["Si", 0.1667, 0.3333, 0.2149], ["Si", 0.3333, 0.6667, 0.2149], ["Si", 0.3333, 0.1667, 0.2149], ["Si", 0.5, 0.5, 0.2149], ["Si", 0.6667, 0.8333, 0.2149], ["Si", 0.5, 1.0, 0.2149], ["Si", 0.6667, 0.3333, 0.2149], ["Si", 0.8333, 0.6667, 0.2149], ["Si", 0.8333, 0.1667, 0.2149], ["C", 0.1667, 0.6667, 0.2284], ["C", 0.3333, 0.0, 0.2284], ["C", 0.1667, 0.1667, 0.2284], ["C", 0.3333, 0.5, 0.2284], ["C", 0.5, 0.8333, 0.2284], ["C", 0.5, 0.3333, 0.2284], ["C", 0.6667, 0.6667, 0.2284], ["C", 0.8333, 0.0, 0.2284], ["C", 0.6667, 0.1667, 0.2284], ["C", 0.8333, 0.5, 0.2284], ["C", 0.0, 0.8333, 0.2284], ["C", 0.0, 0.3333, 0.2284], ["H", 0.1667, 0.6667, 0.2512], ["H", 0.3333, 0.0, 0.2512], ["H", 0.1667, 0.1667, 0.2512], ["H", 0.3333, 0.5, 0.2512], ["H", 0.5, 0.8333, 0.2512], ["H", 0.5, 0.3333, 0.2512], ["H", 0.6667, 0.6667, 0.2512], ["H", 0.8333, 0.0, 0.2512], ["H", 0.6667, 0.1667, 0.2512], ["H", 0.8333, 0.5, 0.2512], ["H", 0.0, 0.8333, 0.2512], ["H", 0.0, 0.3333, 0.2512], ["O", 0.6508, 0.9614, 0.6927], ["O", 0.0537, 0.7715, 0.7661], ["Er", 0.0578, 0.7614, 0.7128], ["O", 0.5532, 0.5785, 0.7426], ["Ga", 0.1943, 0.7082, 0.9447], ["O", 0.4731, 0.0782, 0.668], ["O", 0.9882, 0.584, 0.6801], ["Er", 0.2491, 0.5754, 0.8288], ["O", 0.9912, 0.5098, 0.6222], ["O", 0.4628, 0.4045, 0.7952], ["Ga", 0.6847, 0.0135, 0.948], ["N", 0.0985, 0.5583, 0.7365], ["O", 0.6019, 0.501, 0.8579], ["O", 0.9466, 0.045, 0.7225], ["Ga", 0.6777, 0.5102, 0.7309], ["O", 0.2454, 0.7814, 0.8225], ["O", 0.5231, 0.0995, 0.7275], ["Ga", 0.699, 0.2781, 0.7205], ["N", 0.3342, 0.6781, 0.9619], ["Er", 0.787, 0.6926, 0.8354], ["Er", 0.8976, 0.1696, 0.8113], ["O", 0.6401, 0.7146, 0.805], ["O", 0.092, 0.1406, 0.9056], ["Ga", 0.0151, 0.5555, 0.897], ["Ga", 0.0717, 0.0389, 0.8293], ["O", 0.1766, 0.9999, 0.7153], ["Er", 0.3913, 0.1855, 0.7015], ["O", 0.8222, 0.5115, 0.8955], ["O", 0.6257, 0.3849, 0.6972], ["Ga", 0.6533, 0.6802, 0.6366], ["O", 0.5375, 0.2903, 0.9155], ["O", 0.8348, 0.6698, 0.9645], ["O", 0.3567, 0.2442, 0.7443], ["N", 0.0013, 0.0004, 0.6188], ["Ga", 0.289, 0.6394, 0.7466], ["O", 0.0189, 0.5176, 0.9637], ["O", 0.6913, 0.9922, 0.9088], ["Er", 0.1869, 0.6663, 0.6517], ["O", 0.9936, 0.864, 0.6751], ["N", 0.3158, 0.3952, 0.8547], ["Ga", 0.9992, 0.8454, 0.6366], ["O", 0.3444, 0.1739, 0.6194], ["O", 0.6502, 0.8359, 0.964], ["N", 0.6497, 0.0138, 0.8103], ["Ga", 0.4968, 0.1925, 0.9494], ["O", 0.9275, 0.098, 0.669], ["Er", 0.6912, 0.5269, 0.9338], ["N", 0.3216, 0.1559, 0.9628], ["O", 0.3317, 0.6453, 0.6212], ["Ga", 0.5033, 0.5796, 0.78], ["O", 0.841, 0.1686, 0.6185], ["Ga", 0.0628, 0.0494, 0.6891], ["Ga", 0.6017, 0.8388, 0.8287], ["Er", 0.1405, 0.0733, 0.7562], ["O", 0.1836, 0.4818, 0.6767], ["O", 0.2298, 0.0751, 0.8554], ["O", 0.2792, 0.813, 0.6903], ["Ga", 0.8477, 0.1165, 0.7031], ["O", 0.3389, 0.5984, 0.782], ["O", 0.5189, 0.0259, 0.9628], ["Er", 0.7984, 0.4706, 0.6526], ["O", 0.6613, 0.8455, 0.6206], ["N", 0.453, 0.7252, 0.8575], ["O", 0.9857, 0.9951, 0.9658], ["Ga", 0.61, 0.8219, 0.8878], ["N", 0.8205, 0.6672, 0.6249], ["O", 0.8173, 0.6897, 0.7191], ["N", 0.1598, 0.7461, 0.9072], ["O", 0.0733, 0.5448, 0.8592], ["Er", 0.2701, 0.8819, 0.8662], ["O", 0.2346, 0.219, 0.676], ["Er", 0.6522, 0.758, 0.7106], ["O", 0.1637, 0.839, 0.9656], ["Ga", 0.9155, 0.4431, 0.8366], ["O", 0.9943, 0.3752, 0.9099], ["O", 0.018, 0.8464, 0.8264], ["O", 0.0195, 0.0792, 0.793], ["Ga", 0.0372, 0.4572, 0.7016], ["O", 0.5123, 0.5184, 0.9644], ["Er", 0.4898, 0.2237, 0.7763], ["O", 0.4896, 0.9891, 0.6171], ["Er", 0.1341, 0.0065, 0.9373], ["O", 0.5042, 0.507, 0.6195], ["Er", 0.3278, 0.4333, 0.6542], ["N", 0.7179, 0.3877, 0.7539], ["O", 0.844, 0.5395, 0.817], ["Er", 0.9392, 0.5311, 0.7735], ["N", 0.1764, 0.8481, 0.624], ["Ga", 0.4584, 0.9236, 0.7069], ["O", 0.0082, 0.4114, 0.8048], ["O", 0.5616, 0.6349, 0.6715], ["Er", 0.6587, 0.0496, 0.6482], ["Er", 0.9039, 0.1581, 0.8887], ["O", 0.2748, 0.0397, 0.7884], ["O", 0.4573, 0.7749, 0.73], ["Ga", 0.1553, 0.8511, 0.7995], ["Ga", 0.3496, 0.0222, 0.6366], ["O", 0.6709, 0.3137, 0.6209], ["Ga", 0.4512, 0.3637, 0.8331], ["N", 0.8377, 0.1788, 0.9627], ["N", 0.8461, 0.2865, 0.6976], ["Ga", 0.5858, 0.1004, 0.8351], ["O", 0.1604, 0.3271, 0.6195], ["N", 0.5574, 0.6487, 0.9098], ["O", 0.6653, 0.3476, 0.9655], ["N", 0.0121, 0.156, 0.8489], ["Ga", 0.4793, 0.6557, 0.9457], ["Ga", 0.1879, 0.2146, 0.8717], ["Ga", 0.4601, 0.5533, 0.8754], ["O", 0.7476, 0.8608, 0.8583], ["O", 0.5417, 0.2493, 0.8267], ["O", 0.16, 0.3407, 0.9641], ["Ga", 0.0018, 0.157, 0.6336], ["Er", 0.6349, 0.3162, 0.8761], ["O", 0.7928, 0.2603, 0.8527], ["Ga", 0.0032, 0.3424, 0.9486], ["O", 0.4941, 0.054, 0.8695]]}, "structure_after_r2scan": {"lattice_angstrom": [[9.228, 5.328, 0.0], [-9.228, 5.328, 0.0], [0.0, 0.0, 46.864]], "sites_fractional": [["Si", 0.9978, 0.5001, 0.5871], ["Si", 0.1694, 0.8323, 0.5864], ["Si", 0.0008, 0.9959, 0.5836], ["Si", 0.1659, 0.3301, 0.5843], ["Si", 0.3326, 0.6609, 0.5866], ["Si", 0.3342, 0.1664, 0.5851], ["Si", 0.4981, 0.4962, 0.5842], ["Si", 0.666, 0.8356, 0.585], ["Si", 0.4985, 0.9959, 0.5823], ["Si", 0.6652, 0.3278, 0.586], ["Si", 0.8296, 0.6624, 0.5866], ["Si", 0.8326, 0.1653, 0.5838], ["C", 0.1669, 0.6644, 0.573], ["C", 0.3324, 0.9987, 0.5712], ["C", 0.1675, 0.1656, 0.5709], ["C", 0.3319, 0.4965, 0.5716], ["C", 0.498, 0.8286, 0.5714], ["C", 0.501, 0.3318, 0.5717], ["C", 0.6658, 0.6668, 0.5724], ["C", 0.8328, 0.999, 0.571], ["C", 0.6663, 0.164, 0.5711], ["C", 0.8312, 0.4974, 0.5726], ["C", 0.9991, 0.827, 0.5721], ["C", 0.9996, 0.3339, 0.5724], ["Si", 0.1665, 0.6663, 0.5319], ["Si", 0.3324, 0.9995, 0.531], ["Si", 0.1673, 0.1668, 0.5309], ["Si", 0.3327, 0.4992, 0.5312], ["Si", 0.4993, 0.8318, 0.531], ["Si", 0.5002, 0.333, 0.5313], ["Si", 0.667, 0.667, 0.5314], ["Si", 0.8327, 0.9996, 0.5309], ["Si", 0.6669, 0.1666, 0.5308], ["Si", 0.8331, 0.4999, 0.5318], ["Si", 0.9998, 0.8313, 0.5315], ["Si", 1.0, 0.3339, 0.5314], ["C", 0.1667, 0.5, 0.5177], ["C", 0.3333, 0.8333, 0.5177], ["C", 0.1667, 1.0, 0.5177], ["C", 0.3333, 0.3333, 0.5177], ["C", 0.5, 0.6667, 0.5177], ["C", 0.5, 0.1667, 0.5177], ["C", 0.6667, 0.5, 0.5177], ["C", 0.8333, 0.8333, 0.5177], ["C", 0.6667, 1.0, 0.5177], ["C", 0.8333, 0.3333, 0.5177], ["C", 0.0, 0.6667, 0.5177], ["C", 0.0, 0.1667, 0.5177], ["Si", 0.1667, 0.5, 0.4773], ["Si", 0.3333, 0.8333, 0.4773], ["Si", 0.1667, 1.0, 0.4773], ["Si", 0.3333, 0.3333, 0.4773], ["Si", 0.5, 0.6667, 0.4773], ["Si", 0.5, 0.1667, 0.4773], ["Si", 0.6667, 0.5, 0.4773], ["Si", 0.8333, 0.8333, 0.4773], ["Si", 0.6667, 1.0, 0.4773], ["Si", 0.8333, 0.3333, 0.4773], ["Si", 0.0, 0.6667, 0.4773], ["Si", 0.0, 0.1667, 0.4773], ["C", 0.1667, 0.6667, 0.4639], ["C", 0.3333, 0.0, 0.4639], ["C", 0.1667, 0.1667, 0.4639], ["C", 0.3333, 0.5, 0.4639], ["C", 0.5, 0.8333, 0.4639], ["C", 0.5, 0.3333, 0.4639], ["C", 0.6667, 0.6667, 0.4639], ["C", 0.8333, 0.0, 0.4639], ["C", 0.6667, 0.1667, 0.4639], ["C", 0.8333, 0.5, 0.4639], ["C", 0.0, 0.8333, 0.4639], ["C", 0.0, 0.3333, 0.4639], ["Si", 0.1667, 0.6667, 0.4236], ["Si", 0.3333, 0.0, 0.4236], ["Si", 0.1667, 0.1667, 0.4236], ["Si", 0.3333, 0.5, 0.4236], ["Si", 0.5, 0.8333, 0.4236], ["Si", 0.5, 0.3333, 0.4236], ["Si", 0.6667, 0.6667, 0.4236], ["Si", 0.8333, 0.0, 0.4236], ["Si", 0.6667, 0.1667, 0.4236], ["Si", 0.8333, 0.5, 0.4236], ["Si", 0.0, 0.8333, 0.4236], ["Si", 0.0, 0.3333, 0.4236], ["C", 1.0, 0.5, 0.4103], ["C", 0.1667, 0.8333, 0.4103], ["C", 0.0, 0.0, 0.4103], ["C", 0.1667, 0.3333, 0.4103], ["C", 0.3333, 0.6667, 0.4103], ["C", 0.3333, 0.1667, 0.4103], ["C", 0.5, 0.5, 0.4103], ["C", 0.6667, 0.8333, 0.4103], ["C", 0.5, 1.0, 0.4103], ["C", 0.6667, 0.3333, 0.4103], ["C", 0.8333, 0.6667, 0.4103], ["C", 0.8333, 0.1667, 0.4103], ["Si", 1.0, 0.5, 0.3699], ["Si", 0.1667, 0.8333, 0.3699], ["Si", 0.0, 0.0, 0.3699], ["Si", 0.1667, 0.3333, 0.3699], ["Si", 0.3333, 0.6667, 0.3699], ["Si", 0.3333, 0.1667, 0.3699], ["Si", 0.5, 0.5, 0.3699], ["Si", 0.6667, 0.8333, 0.3699], ["Si", 0.5, 1.0, 0.3699], ["Si", 0.6667, 0.3333, 0.3699], ["Si", 0.8333, 0.6667, 0.3699], ["Si", 0.8333, 0.1667, 0.3699], ["C", 0.1667, 0.6667, 0.3564], ["C", 0.3333, 0.0, 0.3564], ["C", 0.1667, 0.1667, 0.3564], ["C", 0.3333, 0.5, 0.3564], ["C", 0.5, 0.8333, 0.3564], ["C", 0.5, 0.3333, 0.3564], ["C", 0.6667, 0.6667, 0.3564], ["C", 0.8333, 0.0, 0.3564], ["C", 0.6667, 0.1667, 0.3564], ["C", 0.8333, 0.5, 0.3564], ["C", 0.0, 0.8333, 0.3564], ["C", 0.0, 0.3333, 0.3564], ["H", 0.1667, 0.6667, 0.3336], ["H", 0.3333, 0.0, 0.3336], ["H", 0.1667, 0.1667, 0.3336], ["H", 0.3333, 0.5, 0.3336], ["H", 0.5, 0.8333, 0.3336], ["H", 0.5, 0.3333, 0.3336], ["H", 0.6667, 0.6667, 0.3336], ["H", 0.8333, 0.0, 0.3336], ["H", 0.6667, 0.1667, 0.3336], ["H", 0.8333, 0.5, 0.3336], ["H", 0.0, 0.8333, 0.3336], ["H", 0.0, 0.3333, 0.3336], ["Si", 0.0026, 0.5042, 0.9996], ["Si", 0.1663, 0.8356, 0.0003], ["Si", 0.9971, 0.0001, 0.0001], ["Si", 0.1673, 0.3344, 0.9989], ["Si", 0.3333, 0.6679, 0.9986], ["Si", 0.3294, 0.1654, 0.999], ["Si", 0.5014, 0.5002, 0.0001], ["Si", 0.6652, 0.8323, 0.0002], ["Si", 0.5017, 0.0028, 0.9998], ["Si", 0.6686, 0.3374, 0.001], ["Si", 0.8352, 0.6689, 0.9986], ["Si", 0.8342, 0.169, 0.9993], ["C", 0.168, 0.6691, 0.0129], ["C", 0.3346, 0.0007, 0.0131], ["C", 0.1651, 0.1676, 0.013], ["C", 0.3346, 0.5016, 0.0125], ["C", 0.4997, 0.8348, 0.0128], ["C", 0.499, 0.3333, 0.0132], ["C", 0.668, 0.6679, 0.013], ["C", 0.8306, 0.0002, 0.0131], ["C", 0.6672, 0.1687, 0.0132], ["C", 0.8359, 0.5029, 0.0129], ["C", 0.9999, 0.8344, 0.0133], ["C", 0.0006, 0.3359, 0.0128], ["Si", 0.167, 0.6669, 0.0535], ["Si", 0.3338, 0.0, 0.0535], ["Si", 0.1666, 0.167, 0.0533], ["Si", 0.3335, 0.5001, 0.0532], ["Si", 0.4996, 0.8336, 0.0534], ["Si", 0.4992, 0.3331, 0.0535], ["Si", 0.6672, 0.6671, 0.0535], ["Si", 0.8326, 0.9999, 0.0535], ["Si", 0.6667, 0.1668, 0.0536], ["Si", 0.8341, 0.5006, 0.0535], ["Si", 0.9997, 0.8332, 0.0535], ["Si", 0.9998, 0.3336, 0.0533], ["C", 0.1667, 0.5, 0.067], ["C", 0.3333, 0.8333, 0.067], ["C", 0.1667, 1.0, 0.067], ["C", 0.3333, 0.3333, 0.067], ["C", 0.5, 0.6667, 0.067], ["C", 0.5, 0.1667, 0.067], ["C", 0.6667, 0.5, 0.067], ["C", 0.8333, 0.8333, 0.067], ["C", 0.6667, 1.0, 0.067], ["C", 0.8333, 0.3333, 0.067], ["C", 0.0, 0.6667, 0.067], ["C", 0.0, 0.1667, 0.067], ["Si", 0.1667, 0.5, 0.1075], ["Si", 0.3333, 0.8333, 0.1075], ["Si", 0.1667, 1.0, 0.1075], ["Si", 0.3333, 0.3333, 0.1075], ["Si", 0.5, 0.6667, 0.1075], ["Si", 0.5, 0.1667, 0.1075], ["Si", 0.6667, 0.5, 0.1075], ["Si", 0.8333, 0.8333, 0.1075], ["Si", 0.6667, 1.0, 0.1075], ["Si", 0.8333, 0.3333, 0.1075], ["Si", 0.0, 0.6667, 0.1075], ["Si", 0.0, 0.1667, 0.1075], ["C", 0.1667, 0.6667, 0.1209], ["C", 0.3333, 0.0, 0.1209], ["C", 0.1667, 0.1667, 0.1209], ["C", 0.3333, 0.5, 0.1209], ["C", 0.5, 0.8333, 0.1209], ["C", 0.5, 0.3333, 0.1209], ["C", 0.6667, 0.6667, 0.1209], ["C", 0.8333, 0.0, 0.1209], ["C", 0.6667, 0.1667, 0.1209], ["C", 0.8333, 0.5, 0.1209], ["C", 0.0, 0.8333, 0.1209], ["C", 0.0, 0.3333, 0.1209], ["Si", 0.1667, 0.6667, 0.1612], ["Si", 0.3333, 0.0, 0.1612], ["Si", 0.1667, 0.1667, 0.1612], ["Si", 0.3333, 0.5, 0.1612], ["Si", 0.5, 0.8333, 0.1612], ["Si", 0.5, 0.3333, 0.1612], ["Si", 0.6667, 0.6667, 0.1612], ["Si", 0.8333, 0.0, 0.1612], ["Si", 0.6667, 0.1667, 0.1612], ["Si", 0.8333, 0.5, 0.1612], ["Si", 0.0, 0.8333, 0.1612], ["Si", 0.0, 0.3333, 0.1612], ["C", 1.0, 0.5, 0.1745], ["C", 0.1667, 0.8333, 0.1745], ["C", 0.0, 0.0, 0.1745], ["C", 0.1667, 0.3333, 0.1745], ["C", 0.3333, 0.6667, 0.1745], ["C", 0.3333, 0.1667, 0.1745], ["C", 0.5, 0.5, 0.1745], ["C", 0.6667, 0.8333, 0.1745], ["C", 0.5, 1.0, 0.1745], ["C", 0.6667, 0.3333, 0.1745], ["C", 0.8333, 0.6667, 0.1745], ["C", 0.8333, 0.1667, 0.1745], ["Si", 1.0, 0.5, 0.2149], ["Si", 0.1667, 0.8333, 0.2149], ["Si", 0.0, 0.0, 0.2149], ["Si", 0.1667, 0.3333, 0.2149], ["Si", 0.3333, 0.6667, 0.2149], ["Si", 0.3333, 0.1667, 0.2149], ["Si", 0.5, 0.5, 0.2149], ["Si", 0.6667, 0.8333, 0.2149], ["Si", 0.5, 1.0, 0.2149], ["Si", 0.6667, 0.3333, 0.2149], ["Si", 0.8333, 0.6667, 0.2149], ["Si", 0.8333, 0.1667, 0.2149], ["C", 0.1667, 0.6667, 0.2284], ["C", 0.3333, 0.0, 0.2284], ["C", 0.1667, 0.1667, 0.2284], ["C", 0.3333, 0.5, 0.2284], ["C", 0.5, 0.8333, 0.2284], ["C", 0.5, 0.3333, 0.2284], ["C", 0.6667, 0.6667, 0.2284], ["C", 0.8333, 0.0, 0.2284], ["C", 0.6667, 0.1667, 0.2284], ["C", 0.8333, 0.5, 0.2284], ["C", 0.0, 0.8333, 0.2284], ["C", 0.0, 0.3333, 0.2284], ["H", 0.1667, 0.6667, 0.2512], ["H", 0.3333, 0.0, 0.2512], ["H", 0.1667, 0.1667, 0.2512], ["H", 0.3333, 0.5, 0.2512], ["H", 0.5, 0.8333, 0.2512], ["H", 0.5, 0.3333, 0.2512], ["H", 0.6667, 0.6667, 0.2512], ["H", 0.8333, 0.0, 0.2512], ["H", 0.6667, 0.1667, 0.2512], ["H", 0.8333, 0.5, 0.2512], ["H", 0.0, 0.8333, 0.2512], ["H", 0.0, 0.3333, 0.2512], ["O", 0.6523, 0.9405, 0.693], ["O", 0.0534, 0.7308, 0.7656], ["Er", 0.0567, 0.7469, 0.7135], ["O", 0.5549, 0.56, 0.7428], ["Ga", 0.1911, 0.6988, 0.9445], ["O", 0.4699, 0.0559, 0.669], ["O", 0.9882, 0.5702, 0.6808], ["Er", 0.2547, 0.5654, 0.8291], ["O", 0.9916, 0.5082, 0.6224], ["O", 0.4568, 0.3748, 0.7948], ["Ga", 0.6856, 0.0034, 0.9476], ["N", 0.0955, 0.5192, 0.7368], ["O", 0.5994, 0.4728, 0.8571], ["O", 0.967, 0.0528, 0.7238], ["Ga", 0.6816, 0.4941, 0.7308], ["O", 0.2477, 0.7663, 0.8227], ["O", 0.5235, 0.0801, 0.7278], ["Ga", 0.6997, 0.2604, 0.7196], ["N", 0.3349, 0.6731, 0.9614], ["Er", 0.7848, 0.6585, 0.8346], ["Er", 0.9021, 0.1468, 0.8116], ["O", 0.6406, 0.6827, 0.8052], ["O", 0.0907, 0.1281, 0.9059], ["Ga", 0.0153, 0.542, 0.8962], ["Ga", 0.0574, 0.0053, 0.8306], ["O", 0.1801, 0.9848, 0.7175], ["Er", 0.3956, 0.1676, 0.7019], ["O", 0.8211, 0.4962, 0.8948], ["O", 0.6231, 0.3657, 0.6975], ["Ga", 0.6497, 0.6699, 0.6366], ["O", 0.5414, 0.2763, 0.9151], ["O", 0.8307, 0.6599, 0.964], ["O", 0.3675, 0.2341, 0.7439], ["N", 0.0016, 0.9939, 0.6192], ["Ga", 0.2864, 0.6119, 0.7465], ["O", 0.0181, 0.5111, 0.9635], ["O", 0.6991, 0.9737, 0.9083], ["Er", 0.1851, 0.656, 0.6519], ["O", 0.0083, 0.8568, 0.6758], ["N", 0.3143, 0.3698, 0.8544], ["Ga", 0.0015, 0.84, 0.6371], ["O", 0.3448, 0.1681, 0.6201], ["O", 0.6492, 0.8277, 0.964], ["N", 0.6607, 0.9911, 0.8134], ["Ga", 0.4973, 0.1832, 0.9495], ["O", 0.9351, 0.0837, 0.6696], ["Er", 0.688, 0.5134, 0.9345], ["N", 0.3231, 0.1519, 0.9627], ["O", 0.3307, 0.647, 0.6213], ["Ga", 0.5001, 0.552, 0.7802], ["O", 0.8361, 0.1605, 0.6198], ["Ga", 0.0722, 0.0408, 0.6903], ["Ga", 0.6079, 0.8106, 0.8291], ["Er", 0.1519, 0.0775, 0.7562], ["O", 0.183, 0.4685, 0.675], ["O", 0.2172, 0.0449, 0.8559], ["O", 0.274, 0.7921, 0.6918], ["Ga", 0.8504, 0.0998, 0.703], ["O", 0.3393, 0.5778, 0.7828], ["O", 0.5204, 0.0194, 0.9627], ["Er", 0.8051, 0.4683, 0.6511], ["O", 0.6597, 0.8392, 0.6214], ["N", 0.456, 0.7007, 0.8571], ["O", 0.9889, 0.9923, 0.9657], ["Ga", 0.6175, 0.7992, 0.8877], ["N", 0.8206, 0.6629, 0.6254], ["O", 0.8148, 0.6752, 0.7177], ["N", 0.1603, 0.732, 0.9063], ["O", 0.0765, 0.5248, 0.8587], ["Er", 0.2678, 0.8672, 0.8658], ["O", 0.245, 0.2095, 0.6775], ["Er", 0.6403, 0.7316, 0.7104], ["O", 0.1628, 0.8334, 0.9649], ["Ga", 0.918, 0.4179, 0.8366], ["O", 0.9937, 0.3617, 0.9097], ["O", 0.0117, 0.8175, 0.8245], ["O", 0.0248, 0.0597, 0.7937], ["Ga", 0.0352, 0.4377, 0.7003], ["O", 0.5131, 0.5099, 0.9646], ["Er", 0.4919, 0.203, 0.7757], ["O", 0.4952, 0.9901, 0.6174], ["Er", 0.1376, 0.0029, 0.9384], ["O", 0.4992, 0.5013, 0.6195], ["Er", 0.3268, 0.4164, 0.6543], ["N", 0.7209, 0.3688, 0.7535], ["O", 0.8436, 0.5093, 0.8162], ["Er", 0.941, 0.4986, 0.7733], ["N", 0.1773, 0.8412, 0.6244], ["Ga", 0.4563, 0.9037, 0.7072], ["O", 0.0103, 0.3842, 0.8053], ["O", 0.5555, 0.618, 0.6715], ["Er", 0.6554, 0.0272, 0.6484], ["Er", 0.9059, 0.1472, 0.8899], ["O", 0.2744, 0.015, 0.7849], ["O", 0.4543, 0.7528, 0.7302], ["Ga", 0.1546, 0.8292, 0.7978], ["Ga", 0.3509, 0.0149, 0.6367], ["O", 0.6706, 0.3173, 0.6206], ["Ga", 0.4471, 0.3348, 0.8327], ["N", 0.8353, 0.1721, 0.9623], ["N", 0.8441, 0.2665, 0.6966], ["Ga", 0.5881, 0.0776, 0.8363], ["O", 0.1598, 0.3201, 0.6202], ["N", 0.5532, 0.6258, 0.91], ["O", 0.6628, 0.3415, 0.9656], ["N", 0.0018, 0.1268, 0.85], ["Ga", 0.4767, 0.6433, 0.9457], ["Ga", 0.1819, 0.1921, 0.8713], ["Ga", 0.4587, 0.5291, 0.8752], ["O", 0.7493, 0.8204, 0.8583], ["O", 0.5371, 0.2193, 0.8254], ["O", 0.1605, 0.3379, 0.9642], ["Ga", 0.9991, 0.1492, 0.634], ["Er", 0.6383, 0.3017, 0.8763], ["O", 0.792, 0.2408, 0.8543], ["Ga", 0.0021, 0.3352, 0.9488], ["O", 0.4895, 0.035, 0.8699]]}, "definitions": "The barrier for holes is the channel's valence edge less the insulator's, and that for electrons is the insulator's conduction edge less the channel's. By our own rule, the glass's valence edge passes over one filled level for every 20 anions, which in oxides usually puts it 0.2 to 0.7 eV under the highest, and with nitrogen can put it further. Its conduction edge passes over up to as many empty levels that are spread over fewer than ten atoms.", "run_times": ["r²SCAN and HSE06 on the channel's crystal in our DFT code (8 atoms): 8 s on 16 vCPUs (Intel Xeon).", "melt, quench and vibrations of the glass with PET-MAD, 6 runs (118 atoms): 2,318 to 2,436 s each on 4 vCPUs (AMD EPYC).", "r²SCAN relaxation of the glass in our DFT code, 6 runs (118 atoms): 229 to 570 s each on 16 vCPUs (AMD EPYC, Intel Xeon).", "levels of the glass in our DFT code, once with HSE06 and twice with dielectric-dependent PBE0, 6 runs (118 atoms): 442 to 750 s each on 16 vCPUs (AMD EPYC, Intel Xeon).", "melt and quench of the insulator on the channel with PET-MAD, 10 runs (285 atoms): 1,213 to 3,569 s each on 16 vCPUs (AMD EPYC).", "r²SCAN relaxation of the stack in our DFT code, 10 runs (381 atoms): 244 to 696 s each on 16 vCPUs (AMD EPYC, Intel Xeon)."]}